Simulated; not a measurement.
{"formula": "BaCr2(P2O7)2", "space_group": "P-1", "property": "magnetic ground state among collinear orders", "method": {"name": "r²SCAN+U (U = 1 eV on Cr)", "program": "dft", "known_error": "On oxides and halides with a U in our tests, it told rightly whether a magnet has a net moment or is an antiferromagnet in 158 of 184, missed measured ordered moments by 0.3 μB on average, and gave an order to 10 of 11 that really have none."}, "notes": ["The moments are spins alone, and a site's is that within a sphere whose radius is about 0.4 of its atom's shortest bond.", "In our tests on oxides, the gap in r²SCAN with a U missed measured ones by 0.5 eV on average, and was about as often too wide as too narrow."], "caution": "Some of these results are doubtful; see the notes after them.", "values": {"magnetic_order": "antiferromagnetic", "kind_of_order_is_decided_in_this_method": true, "net_moment_μB_per_formula_unit": 0.0, "site_moments_μB": {"Cr": [2.42, -2.42]}, "list_of_orders": [{"order": "the ground state's order (spins opposed in none of the Cr–Cr pairs at 4.77 Å, none at 5.01 Å, all at 5.07 Å and all at 5.28 Å)", "energy_meV_per_magnetic_atom": -1.1}, {"order": "spins opposed in all of the Cr–Cr pairs at 4.77 Å, all at 5.01 Å, all at 5.07 Å and all at 5.28 Å", "energy_meV_per_magnetic_atom": -0.8}, {"order": "spins opposed in none of the Cr–Cr pairs at 4.77 Å, none at 5.01 Å, none at 5.07 Å and all at 5.28 Å", "energy_meV_per_magnetic_atom": -0.2}, {"order": "parallel spins", "energy_meV_per_magnetic_atom": 0}]}, "structure": {"cell": {"a": 6.152, "b": 6.2, "c": 7.812, "alpha": 96.53, "beta": 101.63, "gamma": 105.54}, "sites": [["Ba", "1a", 0, 0, 0], ["Cr", "2i", 0.3747, 0.6916, 0.2264], ["P", "2i", 0.181, 0.4618, 0.805], ["P", "2i", 0.4823, 0.2472, 0.3355], ["O", "2i", 0.0686, 0.6842, 0.2702], ["O", "2i", 0.2138, 0.6395, 0.9675], ["O", "2i", 0.2573, 0.6017, 0.6557], ["O", "2i", 0.3156, 0.3649, 0.2386], ["O", "2i", 0.3296, 0.3026, 0.8397], ["O", "2i", 0.4315, 0.0194, 0.2155], ["O", "2i", 0.4664, 0.2327, 0.5226]], "relaxed_in": "r²SCAN+U (U = 1 eV on Cr)", "starting_structure": "a calculated one from the Materials Project"}, "ground_state": {"method": "r²SCAN+U", "program": "dft", "energy_above_hull_meV_per_atom": 0}, "notes_on_the_results": {"notes": ["By their coarse meshes of k-points, the list's energies can be several meV off.", "Spins are parallel out to 5.01 Å, and opposed in all of the Cr–Cr pairs at 5.07 Å and in all at 5.28 Å. The spins form (001) layers 3.4 to 4.1 Å apart, two up and two down.", "This is the lowest state found from 17 collinear starts. The list's distances and energies, per Cr, are from rougher runs with fewer k-points, on the structure relaxed from parallel spins. With the full k-points, and relaxed only where that promised a gain, this state lies 1.1 meV per Cr below parallel spins. The list leaves out further states, from 0.0 up."]}}